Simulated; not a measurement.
{"formula": "Cu2ZnSnS4", "space_group": "I-4", "property": "point defect", "of": {"defect": "Cu vacancy", "site": ["Cu", "2c", 0, 0.5, 0.25]}, "method": {"name": "HSE06 supercell at one k-point, with the atoms held where r²SCAN left them after a search in PBEsol, and corrected for its size", "program": "VASP 6.6.1, with our DFT code for the band gap and the permittivities, and pydefect 0.10.1 for the correction", "known_error": "This sort of defect wasn't checked systematically, but donors' levels deeper than 0.1 eV were 0.3 eV from measured ones on average, and anion vacancies' 0.5 eV."}, "notes": ["A shallow level's depth isn't the hybrid's own, since the model takes its mass and permittivity from the study in r²SCAN.", "The remaining notes are on the crystal's structure and ground state.", "r²SCAN puts Cu's and Ag's filled d levels too high, so such a compound's gap is typically 0.6 to 1.1 eV too narrow, and can close."], "caution": "Some of these results are doubtful; see the notes after them.", "structure": {"cell": {"a": 5.414, "c": 10.823}, "sites": [["Cu", "2a", 0, 0, 0], ["Cu", "2c", 0, 0.5, 0.25], ["Zn", "2b", 0, 0, 0.5], ["Sn", "2d", 0, 0.5, 0.75], ["S", "8g", 0.2422, 0.2642, 0.3791]], "relaxed_in": "r²SCAN", "starting_structure": "a measured one from the Crystallography Open Database"}, "values": {"host_band_gap_eV": 1.31, "stable_charges": [0, -1], "transition_levels": [{"charges": "0/-1", "above_valence_band_eV": 0.06, "below_conduction_band_eV": 1.25, "kind": "shallow acceptor"}]}, "ground_state": {"method": "r²SCAN", "program": "our DFT code", "energy_above_hull_meV_per_atom": 2, "magnetic_order": "none"}, "notes_on_the_results": {"notes": ["Charges from +1 to −1 were calculated, in a supercell of 48 atoms whose images lie 10.1 Å apart. There, at one mean-value k-point, away from Γ, VASP relaxed seven defect structures with PBEsol, and then, with r²SCAN, the best at each charge that the defect held. A relaxation stops, often at its first step in the second functional, once it is predicted to gain under 4 meV more in the first or 8 meV in the second, and that gain is counted. One that runs out of steps may have up to 50 meV left. The size correction (after Kumagai and Oba) uses a static permittivity of 10.8 to 11.3 by axis, from our DFT code's perturbation theory with r²SCAN. That functional gives this crystal a direct gap of only 0.48 eV, so the permittivity is a rough one, from a coarse k-mesh that avoids the points of high symmetry. Of two sites it is on the one that is lowest at a charge of −1, by 0.02 eV in PBEsol. Its other charges were started only there, and on another site its levels may differ.", "VASP then ran HSE06 on two of the defect's structures and on the perfect cell, with the atoms held. Those are the states that were stable in r²SCAN or might become so, and the hybrid hasn't tested any other charge. The valence-band top is the perfect cell's highest level, moved by r²SCAN's step from its k-point to the true top, and the gap of 1.3 eV is HSE06's by our DFT code. These values leave out spin–orbit coupling, which hardly changes the ground state's gap.", "As the Fermi level rises through the gap, the defect's charge goes from 0 to −1. (0/−1) is shallow: no deeper state of its hole was found, and a hydrogen-like model with a calculated band mass of 0.5 free-electron masses binds it by roughly 0.057 eV. No positive state was found to be stable in the gap.", "Counting from the valence-band top, the study from r²SCAN's energies, in the same gap, has (0/−1) shallow, about 0.057 eV from the valence-band top by a hydrogen-like model.", "At a charge of −1, its 4 nearest S (at first 2.30 Å away) move by under 0.05 Å on average.", "In HSE06 some of the charge is in a band at a charge of 0, so that state is left out.", "These further numbers aren't settled. A state at a charge of 0 isn't counted, since some of the charge is in a band. If it is counted, then by HSE06's own states, at 0 and −1, (0/−1) lies 0.09 eV above the valence-band top. The energy of so spread a hole depends on the cell. At its one k-point, the perfect crystal's highest filled level lies 0.16 eV below the valence-band top, and the hole gains up to 0.14 eV by exchange with itself."]}, "run_times": {"this_property": ["Our DFT code, HSE06 single point with band energies (8 atoms, 5×5×5 k-mesh, bands at 1 k-point): 61 s on 16 vCPUs (AMD EPYC).", "Our DFT code, r²SCAN single point with band energies (8 atoms, 128 k-points, bands at 4 k-points): 10 s on 4 vCPUs (AMD EPYC).", "Our DFT code, r²SCAN DFPT permittivity and Born charges with their ground state (8 atoms, 4×4×4 k-mesh): 4.4 min on 4 vCPUs (AMD EPYC).", "Our DFT code, r²SCAN DFPT Γ-point phonons with their ground state (8 atoms, 4×4×4 k-mesh): 4.3 min on 16 vCPUs (AMD EPYC).", "pydefect, finite-size charge corrections, 7 runs: 2 to 3 s each on 4 vCPUs, summing to 17 s.", "Its runs, timed or not, include those on the perfect crystal, and the semilocal search for the defect's structures."]}}